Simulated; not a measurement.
{"formula": "LaCuIn5", "space_group": "P4/mmm", "property": "Bader charges", "method": {"name": "r²SCAN, with Bader's analysis of the density", "program": "our DFT code", "known_error": "In our tests on over 100 crystals, our DFT code's and VASP's mean charges of an element differed by 0.01 e in the median, and by about 0.3 e at most, in perchlorates, where our DFT code's match a calculation with all the electrons."}, "notes": ["Sites are numbered by element in the order of the structure's list, and are given only where an element's atoms differ by 0.05 e or more.", "A Bader charge is not an oxidation state: in a salt it's usually smaller, and in an alloy it also counts how the atoms share the space.", "Our own script averages the atoms' charges, and gives any maximum of the density on a bond between two like atoms of a non-metal or metalloid to those atoms.", "Electrons between the atoms, as in an electride, count as an atom's unless the density has a maximum there."], "structure": {"cell": {"a": 4.759, "c": 7.576}, "sites": [["La", "1a", 0, 0, 0], ["Cu", "1b", 0, 0, 0.5], ["In", "1c", 0.5, 0.5, 0], ["In", "4i", 0, 0.5, 0.306]], "relaxed_in": "r²SCAN", "starting_structure": "a calculated one from the Alexandria database"}, "values": {"mean_charges_e": {"La": 1.24, "Cu": -0.37, "In": -0.18}, "charges_of_unlike_sites_e": {"In1": -0.36, "In2": -0.13}, "mean_basin_volumes_Å3": {"La": 23.1, "Cu": 16.8, "In": 26.3}}, "ground_state": {"method": "r²SCAN", "program": "our DFT code", "energy_above_hull_meV_per_atom": 25, "magnetic_order": "none"}, "run_times": {"this_property": ["Our DFT code, r²SCAN single point with Bader charges (7 atoms, 512 k-points): 19 s on 4 vCPUs (AMD EPYC)."]}}